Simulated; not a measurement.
{"formula": "LaTiOSe2", "space_group": "C2/m", "property": "magnetic ordering temperature, exchange couplings and magnons", "method": {"name": "r²SCAN fit to collinear orders' energies, with a classical Monte Carlo", "program": "The DFT code and UppASD 6.0.2", "known_error": "On insulators in our tests, it came within a quarter of the measured ordering temperature for 8 of 17, and was mostly too high."}, "notes": ["These values belong to the calculated collinear order, which may well not be the real one, and another order would have others.", "The couplings are from the energies of collinear orders, with the relaxed crystal held. 14 runs were made, in cells of up to 20 atoms. The k-meshes have 48 to 96 points.", "The model leaves out anisotropy, which can hold a collinear order against a small gain.", "The Curie–Weiss temperature is much rougher than an ordering temperature, and can have the wrong sign where couplings compete.", "A coupling's neighbours are the number of such pairs that an atom of its first site has, on average.", "With the same couplings, quantum spins S would have mean-field and Curie–Weiss temperatures (S + 1)/S times as large as these classical ones.", "An element's sites are numbered as they come in the structure.", "The remaining notes are on the crystal's structure and ground state.", "r²SCAN can choose the wrong magnetic order, or give one to a crystal that really has none."], "caution": "Some of these results are doubtful; see the notes after them.", "values": {"neel_temperature_K": null, "mean_field_temperature_K": null, "curie_weiss_temperature_K": -16, "model_keeps_the_order": false, "magnon_bandwidth_meV": null, "mean_spins_with_what_they_induce_μB": {"Ti1": 1.0, "Ti2": 1.0}, "chief_couplings": [{"pair": "Ti1–Ti1", "distance_Å": 3.94, "neighbours": 2, "spins": "opposed", "J_meV": 5.4}, {"pair": "Ti1–Ti1", "distance_Å": 6.19, "neighbours": 4, "spins": "half opposed", "J_meV": -1.1}, {"pair": "Ti2–Ti2", "distance_Å": 3.94, "neighbours": 2, "spins": "opposed", "J_meV": -13.6}, {"pair": "Ti1–Ti2", "distance_Å": 4.72, "neighbours": 4, "spins": "half opposed", "J_meV": 1.9}, {"pair": "Ti1–Ti2", "distance_Å": 7.23, "neighbours": 2, "spins": "opposed", "J_meV": -0.49}, {"pair": "Ti1–Ti2", "distance_Å": 7.3, "neighbours": 2, "spins": "parallel", "J_meV": -0.25}]}, "structure": {"cell": {"a": 11.734, "b": 3.942, "c": 8.575, "beta": 90.54}, "sites": [["La", "4i", 0.2293, 0, 0.3005], ["Ti", "2a", 0, 0, 0], ["Ti", "2d", 0, 0.5, 0.5], ["O", "4i", 0.3392, 0, 0.5579], ["Se", "4i", 0.0516, 0, 0.7018], ["Se", "4i", 0.3584, 0, 0.9583]], "relaxed_in": "r²SCAN", "starting_structure": "a calculated one, made by putting other elements into a structure from the Materials Project or the Crystallography Open Database and relaxing it with the learned potential PET-OMat"}, "ground_state": {"method": "r²SCAN", "program": "dft", "energy_above_hull_meV_per_atom": 18, "magnetic_order": "antiferromagnetic"}, "notes_on_the_results": {"notes": ["They are fitted to E = −Σ J e·e over pairs of unit vectors, so a positive J favours parallel spins. There are 7 couplings, out to 7.3 Å, which take in those of longer bonds. Of the couplings, 1 is too small to tell from none, and taken as none. The fit has no separate term for one bond within that reach, at 7.30 Å, so its coupling is either missing or taken in by others. The model lacks a coupling between spins two steps apart along a row of neighbours, at 7.9 Å, which no order in a merely doubled cell can show. The fit misses the energies by 0.12 meV per spin, where those energies span 18 meV per spin. One of the orders lies 4.1 meV per spin below the calculated order.", "All of one atom's couplings add up to: Ti1 −10.4, Ti2 +27.6 meV. In such a sum each counts as positive where it favours this order. In the model, parallel spins lie 6.4 meV per spin above this order, with the structure held.", "Cooled in UppASD, the model ends in a spiral or canted state, 6.7 meV per spin below this order. That gain is 60.8% of the cooled state's energy. In that state the Ti1–Ti1 pairs at 3.94 Å that are opposed in this order have a mean cosine of +0.99, and the Ti1–Ti2 pairs at 4.72 Å that are opposed in this order have a mean cosine of +0.16.", "In a classical Monte Carlo (UppASD) the cooled state orders at 34 K, against 105 K in mean field. Since that state isn't the collinear order that was calculated, neither of its temperatures is given as a value. Many other orders have almost the same energy, and the order in which the simulated sample began may only be frozen in, so the Monte Carlo's figure is an upper bound.", "The remaining notes are on the crystal's structure and ground state.", "Without a U, the gap in r²SCAN of a compound with moments on an open d shell can be several times too narrow."]}, "run_times": {"this_property": ["r²SCAN single point, 12 runs (20 atoms, spin-polarised): from 11 s to 33 s (both of those: 48 k-points) on 16 vCPUs (AMD EPYC), summing to 3.9 min.", "r²SCAN single point, 2 runs (10 atoms, 96 k-points, spin-polarised): 23 to 28 s each on 4 vCPUs (AMD EPYC).", "UppASD, classical Heisenberg Monte Carlo temperature scan with the model's ground state (4 spins and 24 couplings per cell, supercells of some thousands of spins): 25 s on 16 vCPUs (AMD EPYC).", "Together these used 73 vCPU-minutes."]}}